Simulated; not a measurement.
{"formula": "CaFeOSe", "space_group": "Pnma", "property": "band gap and magnetic moments under pressure", "method": {"name": "r²SCAN, from cells of slightly less and more volume with the shape and atoms relaxed, at 0 K", "program": "dft", "known_error": "In our tests of r²SCAN on nine mostly stiff crystals without moments, the gap's dE/d ln V was on average 1.0 eV from the measured one and its dE/dP 7 meV per GPa, though a soft crystal's error per GPa can be many times that, and those tests say nothing of a magnet's slopes."}, "notes": ["The remaining notes are on the crystal's structure and ground state.", "r²SCAN can choose the wrong magnetic order, or give one to a crystal that really has none.", "r²SCAN puts the magnetic metals Cr, Fe and Co too low in energy beside many of their compounds, so this crystal's energy above the hull may be too high."], "caution": "Some of these results are doubtful; see the notes after them.", "values": {"gap_slope_with_pressure_meV_per_GPa": 0.8, "gap_slope_with_log_volume_eV": -0.05, "least_direct_gap_slope_with_log_volume_eV": 0.04, "log_moment_slope_with_log_volume": 0.13, "hydrostatic_bulk_modulus_GPa": 63.4}, "structure": {"cell": {"a": 5.897, "b": 3.91, "c": 13.034}, "sites": [["Ca", "4c", 0.2467, 0.25, 0.0818], ["Fe", "4c", 0.1137, 0.25, 0.7928], ["O", "4c", 0.2995, 0.25, 0.6751], ["Se", "4c", 0.2432, 0.25, 0.4029]], "relaxed_in": "r²SCAN", "starting_structure": "a calculated one from the Materials Project"}, "ground_state": {"method": "r²SCAN", "program": "dft", "energy_above_hull_meV_per_atom": 45, "band_gap_eV": 1.35, "magnetic_order": "antiferromagnetic"}, "notes_on_the_results": {"notes": ["With 2% less and more volume (steps of 0.02 in ln V), and the shape and atoms relaxed, in the same magnetic order, the pressure changes by +1.30 and −1.24 GPa, which is a bulk modulus of 63.4 GPa. Each 1% of volume changes a by 0.28%, b by 0.21% and c by 0.51%.", "The r²SCAN gap changes by +3 meV when squeezed and by 0 meV when stretched, so dE/d ln V is −0.05 eV and dE/dP is 0.8 meV per GPa. The two sides differ, so that slope is rough.", "The least direct gap changes by +1 meV when squeezed and by +2 meV when stretched, so its dE/d ln V is 0.04 eV and its dE/dP is −0.6 meV per GPa. The two sides differ, so that slope is rough.", "The integral of the spin density's size, which is 0.93 μB per atom, changes by −0.27% when squeezed and by +0.25% when stretched, so d ln m/d ln V is 0.13.", "A slope of under 1 eV in the volume is within the method's error, so even its sign is unsure.", "The remaining notes are on the crystal's structure and ground state.", "Without a U, the gap in r²SCAN of a compound with moments on an open d shell can be several times too narrow."]}, "run_times": {"this_property": ["r²SCAN relaxation in a fixed cell, 8 runs (16 atoms, 140 k-points, spin-polarised): from 32 s (2 steps) to 59 s (4 steps) on 16 vCPUs (AMD EPYC), summing to 6.2 min.", "r²SCAN single point with band energies, 3 runs (16 atoms, 140 k-points, bands at 24 k-points, spin-polarised): 25 to 33 s each on 16 vCPUs (AMD EPYC), summing to 85 s.", "Together these used 2.0 vCPU-hours."]}}